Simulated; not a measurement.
{"formula": "Ba5In4Te4S7", "space_group": "Imm2", "property": "surface energy and band edges", "of": {"face": "(0 1 0)", "termination": "Te, with In at 1.67 Å beneath it as cut"}, "method": {"name": "r²SCAN+rVV10 on a slab, with HSE06 for the band edges that are marked so", "program": "dft", "known_error": "In our tests on ten faces, ionisation energies were on average 0.4 eV off in HSE06 and 0.8 in r²SCAN, and up to 1.1 and 1.7 too low (MgO), and seven faces' affinities 0.3 and 0.4 eV off on average, and up to 0.9 and 1.2; the surface energy is untested."}, "notes": ["The cut breaks 12.4 Ba–Te (3.71 Å) bonds per nm², for the two new faces together.", "The slab is bare and stoichiometric. A learned potential (PET-OMat) chose its cut and starting positions, from which r²SCAN+rVV10 relaxed it, with its middle held. A reconstruction may have been missed.", "The values leave out spin–orbit coupling.", "The remaining notes are on the crystal's structure and ground state.", "The gap in r²SCAN+rVV10 is typically 20 to 30% too narrow, by our tests."], "values": {"surface_energy_J_per_m2": 0.33, "ionisation_energy_eV": 5.47, "electron_affinity_eV": 3.81, "ionisation_energy_hse06_eV": 5.72, "electron_affinity_hse06_eV": 3.67, "gap_at_face_eV": 1.66, "tensile_surface_stress_averaged_over_directions_N_per_m": 0.2, "outer_atoms_move_out_from_slab_middle_A": {"Te": 0.03}}, "structure": {"cell": {"a": 4.391, "b": 39.104, "c": 7.361}, "sites": [["Ba", "2a", 0, 0, 0], ["Ba", "4d", 0, 0.1134, 0.1506], ["Ba", "4d", 0, 0.1846, 0.6505], ["In", "4d", 0, 0.302, 0.6298], ["In", "4d", 0, 0.4458, 0.0092], ["Te", "4d", 0, 0.0893, 0.6524], ["Te", "4d", 0, 0.2407, 0.0633], ["S", "2b", 0, 0.5, 0.1831], ["S", "4d", 0, 0.3418, 0.8835], ["S", "4d", 0, 0.3474, 0.3977], ["S", "4d", 0, 0.4476, 0.6744]], "relaxed_in": "r²SCAN+rVV10", "starting_structure": "a measured one from the Crystallography Open Database", "slab": {"atoms": 40, "thickness_A": 39.1, "surface_cell": {"a": 4.39, "b": 7.36, "gamma": 90.0}}}, "ground_state": {"method": "r²SCAN+rVV10", "program": "dft", "energy_above_hull_meV_per_atom": 1, "magnetic_order": "none"}, "run_times": {"this_property": ["The learned potential PET-OMat, first guess at the structure, which DFT may not use (20 atoms): 7 s on 4 vCPUs (Intel Xeon).", "The learned potential PET-OMat, screening and relaxations of candidate slabs (at most 128 atoms, 15 faces): 7.2 min on 16 vCPUs (AMD EPYC).", "r²SCAN+rVV10 relaxation in a fixed cell (20 atoms, 12 k-points, cell with vacuum, 4 steps): 71 s on 4 vCPUs (Intel Xeon 6975P-C).", "r²SCAN+rVV10 relaxation in a fixed cell (40 atoms, 12 k-points, cell with vacuum, 4 steps): 41 s on 16 vCPUs (AMD EPYC).", "r²SCAN+rVV10 single point, 3 runs (20 atoms): from 29 s (6 k-points, cell with vacuum) to 54 s (15 k-points, cell with vacuum) on 4 vCPUs, summing to 2.2 min.", "r²SCAN+rVV10 single point (40 atoms, 15 k-points, cell with vacuum): 30 s on 16 vCPUs (AMD EPYC).", "r²SCAN+rVV10 single point with band energies (40 atoms, 15 k-points, bands at 26 k-points, cell with vacuum): 80 s on 16 vCPUs (AMD EPYC).", "r²SCAN+rVV10 single point with band energies, 2 runs (20 atoms, bands at 1 k-point): 24 s (15 k-points) and 37 s (36 k-points) on 4 vCPUs (AMD EPYC).", "HSE06 single point with band energies (20 atoms, 36 k-points, bands at 2 k-points): 72 s on 32 vCPUs (AMD EPYC).", "HSE06 single point (20 atoms, 6 k-points, cell with vacuum): 4.8 min on 16 vCPUs (AMD EPYC).", "Together these used 4.8 vCPU-hours."]}}